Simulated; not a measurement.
{"formula": "CsErS2", "space_group": "R-3m", "property": "refractive index and optical absorption", "method": {"name": "r²SCAN+rVV10 by independent particles, moved to HSE06's gap, without excitons, local fields, phonons or spin–orbit coupling", "program": "our DFT code"}, "notes": ["The 4f electrons of Er are held in the core, so every transition from or to them is missing, and the real crystal can absorb light below these onsets.", "The onsets share the error of HSE06's gap. In our tests on six semiconductors with 4f electrons in the core, HSE06's gap was narrower than the measured one, mostly an edge of absorption, by 0.35 eV on average and by up to 0.6.", "Coordinates of k are in the reciprocal axes of the conventional cell.", "The remaining notes are on the crystal's structure and ground state.", "Er is calculated as trivalent, with its 4f electrons held in the core, so their moment and levels are left out. Its PAW file is pslibrary's, regenerated with an added f projector that was set by agreement with VASP.", "The gap in r²SCAN+rVV10 is usually too narrow, but the 4f levels that are left out, above all Pr's and Tb's, can really lie inside a wide gap, and make the real one narrower still."], "structure": {"cell": {"a": 4.014, "c": 24.019}, "sites": [["Cs", "3a", 0, 0, 0], ["Er", "3b", 0, 0, 0.5], ["S", "6c", 0, 0, 0.2272]], "relaxed_in": "r²SCAN+rVV10", "starting_structure": "a calculated one from the Materials Project"}, "values": {"refractive_index_at_long_wavelengths": 2.17, "electronic_permittivity": 4.72, "refractive_index_at_589_nm": 2.27, "refractive_index_at_589_nm_by_polarisation": {"across c": 2.29, "along c": 2.23}, "birefringence_at_long_wavelengths": 0.048, "birefringence_at_589_nm": 0.06, "abbe_number": 16, "onset_of_direct_absorption_at_1_per_μm_eV": 3.68, "onset_above_band_gap_eV": 0.69, "onset_of_direct_absorption_at_10_per_μm_eV": 3.84, "direct_absorption_at_589_nm_per_μm": 0, "efficiency_of_an_ideal_solar_cell_0.5_μm_thick_by_direct_absorption_percent": 0.5}, "ground_state": {"method": "r²SCAN+rVV10", "program": "our DFT code", "energy_above_hull_meV_per_atom": 0, "magnetic_order_without_4f_moments": "none"}, "notes_on_the_results": {"notes": ["Every transition is moved up by 0.65 eV, which makes the least direct gap 3.68 eV, as in HSE06. The band gap in HSE06 is 3.00 eV, and without phonons nothing is absorbed between the two.", "The transition across r²SCAN+rVV10's least direct gap, at the zone-boundary point k = (0, 0.5, 1), is allowed: its Kane energy 2|p|²/m is 1.31 eV, as a mean over polarisations (0.52 across c and 2.9 along c). Another strong transition lies only 0.09 eV higher, and isn't counted.", "The polarisations' onsets lie close together: their spread, from where one reaches 1 per μm to where all do, is 0.02 eV.", "Up to 11 eV, the mean ε₂, smoothed, has peaks of 4.8 at 4.8 eV and 8.0 at 7.9 eV.", "Sunlight (AM1.5G) offers 1.9 mA/cm² above the band gap of 3.00 eV, of which a film 500 nm thick on a mirror, with no reflection at its front, absorbs 0.2 by direct transitions. With only the radiative loss of a perfect absorber with that gap, a film's efficiency would be 0.5%. With so indirect a gap a real film also absorbs with a phonon's help, as silicon does, and could be far more efficient."], "on_the_method": {"known_error": "We have no test with 4f electrons held in the core, and in our tests on 54 other crystals with direct gaps over 1.2 eV, it missed the refractive index measured below the gap by 3% on average."}}, "run_times": {"this_property": ["Our DFT code, HSE06 single point with band energies (4 atoms, 100 k-points, bands at 1 k-point): 19 s on 16 vCPUs (AMD EPYC).", "Our DFT code, r²SCAN+rVV10 single point with independent-particle optics, 2 runs (4 atoms, 196 k-points): 11 s (1 k-point for the optics, 15 empty bands) and 45 s (26 empty bands) on 4 vCPUs (AMD EPYC).", "Together these used 8.8 vCPU-minutes."]}}